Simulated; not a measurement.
{"formula": "KSbSeS", "space_group": "C2", "property": "band gap", "method": {"name": "HSE06, without phonons or spin–orbit coupling, but for the values that name the coupling", "program": "dft", "known_error": "In our tests on 150 semiconductors to which it gave 1 to 4 eV, HSE06 missed the measured gap by 0.3 eV on average, and was up to about 1 eV too narrow in ionic ones."}, "notes": ["HSE06's band edges were sought on its k-mesh, at points where the ground state's bands lie at or near their edges, and where its own levels pointed to a narrower gap. So a place that symmetry doesn't fix is usually taken from those bands, and is only rough.", "The change that spin–orbit coupling makes to the gap is from HSE06 made self-consistent with it.", "Coordinates of k are in the reciprocal axes of the conventional cell."], "structure": {"cell": {"a": 8.91, "b": 9.153, "c": 7.033, "beta": 121.6}, "sites": [["K", "2a", 0, 0, 0], ["K", "2b", 0, 0.2868, 0.5], ["Sb", "2a", 0, 0.5503, 0], ["Sb", "2b", 0, 0.7369, 0.5], ["Se", "4c", 0.217, 0.5617, 0.4787], ["S", "4c", 0.198, 0.7175, 0.9645]], "relaxed_in": "r²SCAN+rVV10", "starting_structure": "a calculated one from the Open Quantum Materials Database"}, "values": {"band_gap_eV": 1.92, "gap_type": "indirect", "valence_top_at": "zone-boundary point k = (0, 1, 0)", "conduction_bottom_at": "near k = (1.03, 0.01, −0.3)", "least_direct_gap_eV": 2.0, "least_direct_gap_at": "zone-boundary point k = (0, 1, 0)", "band_gap_with_spin_orbit_eV": 1.87, "gap_type_with_spin_orbit": "indirect, but nearly direct", "least_direct_gap_with_spin_orbit_eV": 1.9}, "ground_state": {"method": "r²SCAN+rVV10", "program": "dft", "energy_above_hull_meV_per_atom": 10, "band_gap_eV": 1.47, "band_gap_with_spin_orbit_eV": 1.43, "magnetic_order": "none"}, "run_times": {"this_property": ["HSE06 single point with band energies, 2 runs (8 atoms): 14 s (16 k-points, bands at 1 k-point) and 46 s (60 k-points, bands at 6 k-points) on 16 vCPUs (Intel Xeon).", "HSE06+SOC single point with band energies (8 atoms, 16 k-points, bands at 1 k-point): 1.8 min on 16 vCPUs (Intel Xeon).", "Together these used 45 vCPU-minutes."]}}